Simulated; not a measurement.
{"formula": "LaBiO3", "space_group": "R3c", "property": "Seebeck coefficient against doping and temperature", "of": {"carriers": "electrons"}, "method": {"name": "Boltzmann equation at a constant relaxation time, on r²SCAN's bands with spin–orbit coupling", "program": "The DFT code and BoltzTraP2 26.3.1"}, "notes": ["BoltzTraP2 interpolated the bands from 220 k-points that symmetry leaves distinct, and misses further points near the edges by about 2 meV.", "Each mass is that of one parabolic band with as many electrons and the same conductivity or Seebeck coefficient.", "The values without an axis are for grains of all orientations side by side.", "While one sign of carrier conducts, the coefficient depends on how the relaxation time changes with energy, and not on its length. The second set of values has scattering in proportion to the density of states, which in doped crystals missed measurements by more, nearly always falling short, and sometimes had the wrong sign.", "The highest power factor is sought among the dopings of 10¹⁷ to 10²¹ per cm³ that give the coefficient the carriers' own sign, and leave the Fermi level within 0.5 eV of the gap.", "Doping only moves the Fermi level in the static crystal's bands, which is crude at 10²¹ per cm³. Phonon drag and polarons are left out, and whether the crystal can be so doped or so heated isn't calculated.", "The remaining notes are on the crystal's structure and ground state.", "With spin–orbit coupling a gap in r²SCAN is usually too narrow, so it needn't be nearer the real one than the gap without."], "caution": "Some of these results are doubtful; see the notes after them.", "structure": {"cell": {"a": 6.343, "c": 14.748}, "sites": [["La", "6a", 0, 0, 0], ["Bi", "6a", 0, 0, 0.2247], ["O", "18b", 0.0137, 0.27, 0.1279]], "relaxed_in": "r²SCAN", "starting_structure": "a calculated one from the Materials Project"}, "values": {"net_doping_per_cm3": [1e+18, 1e+19, 1e+20, 1e+21], "seebeck_coefficient_microvolt_per_K": {"300 K": [-676, -478, -283, -102], "600 K": [-742, -544, -346, -150], "900 K": [-772, -573, -375, -176]}, "seebeck_coefficient_with_scattering_by_density_of_states_microvolt_per_K": {"300 K": [-621, -424, -237, -92], "600 K": [-717, -519, -323, -137], "900 K": [-756, -558, -360, -165]}, "seebeck_coefficient_by_axis_microvolt_per_K": {"a": {"300 K": [-681, -482, -287, -105], "600 K": [-746, -548, -350, -153], "900 K": [-775, -577, -378, -179]}, "c": {"300 K": [-669, -471, -275, -96], "600 K": [-734, -535, -337, -141], "900 K": [-763, -565, -367, -168]}}, "conductivity_over_relaxation_time_1e18_per_ohm_m_s": {"300 K": [0.018, 0.18, 1.8, 16], "600 K": [0.015, 0.15, 1.5, 14], "900 K": [0.013, 0.13, 1.3, 12]}, "conductivity_over_relaxation_time_by_axis_1e18_per_ohm_m_s": {"a": {"300 K": [0.017, 0.17, 1.7, 16], "600 K": [0.015, 0.15, 1.5, 14], "900 K": [0.014, 0.14, 1.3, 13]}, "c": {"300 K": [0.019, 0.19, 1.8, 16], "600 K": [0.015, 0.15, 1.5, 13], "900 K": [0.013, 0.13, 1.2, 11]}}, "fermi_level_above_the_conduction_band_bottom_eV": {"300 K": [-0.14, -0.08, -0.02, 0.08], "600 K": [-0.33, -0.21, -0.09, 0.05], "900 K": [-0.54, -0.36, -0.18, 0.02]}, "conductivity_mass_in_electron_masses": {"300 K": [1.6, 1.6, 1.6, 1.8], "600 K": [1.8, 1.9, 1.9, 2.0], "900 K": [2.1, 2.1, 2.1, 2.3]}, "seebeck_mass_in_electron_masses": {"300 K": [4.1, 4.1, 4.1, 3.7], "600 K": [3.4, 3.4, 3.4, 3.0], "900 K": [2.9, 2.9, 2.8, 2.6]}, "highest_power_factor_over_relaxation_time_1e10_W_per_m_K2_s": {"300 K": 20, "600 K": 32, "900 K": 38}, "doping_at_that_power_factor_per_cm3": {"300 K": 4e+20, "600 K": 7e+20, "900 K": 9e+20}, "seebeck_coefficient_at_that_power_factor_microvolt_per_K": {"300 K": -162, "600 K": -182, "900 K": -189}, "gap_of_these_bands_eV": 3.23}, "ground_state": {"method": "r²SCAN", "program": "dft", "energy_above_hull_meV_per_atom": 83, "magnetic_order": "none"}, "notes_on_the_results": {"notes": ["The bands have a gap of 3.23 eV, against a gap of 3.70 eV without spin–orbit coupling. r²SCAN puts empty f bands too low and filled ones too high, so these results would be unreliable if the narrow f bands of La lay near a band edge, which this calculation doesn't tell.", "Within 0.3 eV of their bottom, the conduction bands have minima at a point near k = (0.11, 0.44, 1) (6 valleys, in one spin–orbit branch) and at a point near k = (0.08, 0.07, 0.01) (one valley, in one spin–orbit branch, 0.01 eV higher). Here k is in the reciprocal axes of the conventional cell. Valleys with a barrier of under 15 meV between them count as one. Where the coupling parts the spins, a valley that is named for a point may lie beside it.", "The remaining notes are on the crystal's structure and ground state.", "Without spin–orbit coupling, a wide gap in r²SCAN of an oxide of Bi is typically within about 10% of the measured edge of absorption."], "on_the_method": {"known_error": "In our only tests with gaps over 1 eV in r²SCAN, on three oxides and TiCoSb, whose gaps reach 2.2 eV, it fell short of all 14 measured coefficients, typically by a third."}}, "run_times": {"this_property": ["r²SCAN+SOC single point with band energies, 3 runs (10 atoms, 4×4×4 k-mesh): from 16 s (bands at 32 k-points) to 53 s (bands at 175 k-points) on 16 vCPUs (AMD EPYC), summing to 90 s.", "BoltzTraP2, band interpolation and Boltzmann transport (10 atoms, 18 bands, 220 irreducible k-points): 9 s on 4 vCPUs (AMD EPYC).", "BoltzTraP2, band interpolation and search for valleys (10 atoms, 18 bands, 220 irreducible k-points): 3 s on 4 vCPUs (AMD EPYC).", "Together these used 25 vCPU-minutes."]}}